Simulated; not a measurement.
{"property": "hyperfine couplings of a paramagnetic defect, as ESR and ENDOR would see them", "host": "hexagonal La₂O₃", "formula": "La2O3", "defect": "a vacancy of O next to a vacancy of O", "symbol": "v_O–v_O", "charge": -3, "spin_S": "3/2", "lies_on": "site 2 of O's 2 kinds (4 La at a mean 2.39 Å in the crystal) and site 2 of O's 2 kinds (4 La at a mean 2.39 Å in the crystal)", "method": "Every coupling is calculated by DFT, and not measured, in the plane-wave PAW program VASP 6.6.1 (a patched build), with the tensors as in Szász, Hornos, Marsman and Gali (Phys. Rev. B 88, 075202). Each is under its method's name: the screened hybrid HSE06; DD-PBE0, an unscreened hybrid with a share of 1/ε∞ = 0.225 of exact exchange (with ε∞ from r²SCAN in our DFT code); the meta-GGA r²SCAN; or the GGA PBEsol. With less exact exchange a trapped carrier tends to spread further. The cell has 120 sites, on r²SCAN's lattice from our DFT code, with the Γ point alone, a cutoff of 400 eV and the PAW files La_GW and O. The starting structure and the spin came from an earlier search over sites, shapes and spins, in r²SCAN and HSE06 in our DFT code. HSE06 relaxed it at that spin, aiming at forces under 0.05 eV/Å. Each method was then made self-consistent at that one structure and spin, from HSE06's orbitals. The contact term includes VASP's perturbative term for the core's polarisation at O, which VASP finds with a GGA's potential in every method. It leaves out the frozen core's polarisation at La. No quadrupole coupling is given for La, as the field gradient there depends too much on the PAW file or on spin–orbit coupling. No zero-field splitting is given, since this method can't give one for spins on heavier atoms or on separate anions. The calculation is scalar-relativistic, with no spin–orbit coupling, and so has no g shift and no orbital term. It has no vibrations either. Nuclear spins, moments and abundances are from EasySpin's table, after Stone (IAEA INDC(NDS)-0658 and 0650).", "lab_check": "Couplings of a host's own d metal, or of a guest like it, with spin in its d shell are hardly checked, and may be as poor as those of other transition metals. For transition-metal guests' own nuclei, the method missed its check against 28 measured couplings: HSE06's median error in a coupling's size was 39%, with 8 within 30%. DD-PBE0's was 39%, r²SCAN's 51% and PBEsol's 48%. Even the 16 d³ and d⁵ ions of V to Fe, which have little orbital moment, were all too small in size in HSE06, by 30 to 57%. The 5 d⁷ and d⁸ ions of Co, Ni and Cu, whose orbital term is left out, were all too large, by 15 to 216%. For nuclei other than transition-metal guests' own, the method passed its check against 73 measured couplings of 45 centres: HSE06's median error in a coupling's size was 7%, with 65 within 30%. DD-PBE0's was 7%, r²SCAN's 10% and PBEsol's 19%. HSE06's median error in 16 measured quadrupole couplings' sizes was 8%, and 58 of 71 centres had the point group of their source's model. Signs weren't checked, and many of the measured values were read from abstracts or from others' tables. Another 8 measured centres have no finished calculation.", "known_error": "In tests in HSE06 on a few centres, the largest coupling of the atom with the most spin changed by up to 7% in a cell twice as large (5 centres, in SiC, AlN, Si₃N₄ and HfO₂), by up to 3% with a higher cutoff and finer grids (9 centres), and by under 1% when relaxed further (10). In the first two of those tests, weaker couplings changed by up to 11% and 6%. All of those were at the Γ point. For five more centres in smaller cells of InGaZnO₄, In₂O₃ and ZnO, three of them at a mean-value point, the higher cutoff and finer grids changed none by over 4%. In narrower gaps the spin reaches further, and the errors are larger: for Se⁺ in Si, in PBEsol, 512 sites on a mesh changed the nearest Si's coupling by about 20%, and a weaker one by over a factor of two. Each PAW file was tested on a few small radicals or free ions, against all-electron X2C in PySCF in the same functional, with the coupling's operator by our own code. Each isotope below has VASP's error in a for the worst test with s-like spin, and for the worst with pure p or d spin, whose a comes from polarisation alone, where there was such a test. Those errors are percentages of the all-electron HSE06 value, and a positive one lies on the side away from zero. With p or d spin, much of r²SCAN's and PBEsol's difference from HSE06 in a is this error in the core's treatment, so b and the atoms' spins compare the functionals more fairly. The field gradients weren't tested in that way. Quadrupole couplings of B, Zn, Ga, Ge and In may be somewhat off. Searching 61 defects again, with three times the random moves, found a lower state at 7 of their 183 stable charges (4%).", "definitions": "Couplings are for H = S·A·I, with the state's whole spin S, and include the sign of the isotope's magnetic moment. The isotropic part a is the contact term. The axial part b is half of the dipolar principal value of largest size, so an axial tensor has a + 2b along its axis and a − b across it. At g = 2, 28.0 MHz splits a line by 1 mT. Vzz is the electric field gradient's principal value of largest size, and η is |Vxx − Vyy|/|Vzz|. In the methods other than HSE06, b and Vzz are from the principal values whose axes lie nearest to HSE06's. An atom's spin is the net spin, in electrons, of all the space that is nearer to it than to any other atom, so a vacancy's is shared among its neighbours. The parts by angular momentum are those within its PAW sphere, which misses much of a diffuse orbital and can take in some of a neighbour's. Places are in Å from the defect's middle. They and the axes are in the Cartesian frame of the primitive cell below. A small v is a vacancy.", "notes": ["Another state, with S = 1/2, was relaxed too, and in HSE06 lies 0.00 eV above this one, which is too close to tell which is the ground state.", "Spin lies in the d shell of La. Except in high-spin d⁵ and octahedral d³, the missing orbital term can change its couplings by up to a factor of three, or even their sign."], "structure_in_HSE06": {"in_words": "A 4-fold site of O is empty. A 4-fold site of O is empty. The two empty sites are 2.89 Å apart.", "atoms_as_element_x_y_z_spin": ["La -2.94 0.57 -1.48 0.16", "La 2.94 -0.57 1.48 0.16", "La 0.98 2.83 1.48 0.16", "La -0.98 -2.83 -1.48 0.16", "La 1.04 0.60 -1.50 0.55", "La -1.03 -0.60 1.50 0.55", "O 3.03 -0.63 -0.94 0.14", "O -3.02 0.63 0.94 0.14", "O -0.97 -2.94 0.93 0.14", "O 0.97 2.94 -0.94 0.14", "O -3.02 -1.74 -3.10 0.00", "O 3.02 1.75 3.11 0.00", "O -1.07 1.81 3.11 0.00", "O 1.08 -1.81 -3.11 0.00", "O 1.02 -1.84 3.12 0.00", "O -1.02 1.84 -3.12 0.00", "La -0.98 -0.58 -4.49 -0.07", "La 0.98 0.58 4.49 -0.07"]}, "spin_on_all_atoms_by_element": {"HSE06": {"La": 1.98, "O": 1.02}, "DD-PBE0": {"La": 1.97, "O": 1.03}, "r²SCAN": {"La": 2.05, "O": 0.95}, "PBEsol": {"La": 2.05, "O": 0.95}}, "isotopes": {"¹³⁹La": {"I": "7/2", "γ/2π_MHz/T": 6.061, "Q_barn": 0.2, "natural_abundance_percent": 99.91, "tests_on_radicals": {"with pure d spin": "none", "with s-like spin": {"all_electron_a_in_HSE06_MHz": 2920, "VASP's_error_percent": {"HSE06": -8, "r²SCAN": -11, "PBEsol": -17}}, "VASP's_error_in_b_in_HSE06_percent": -2}}, "¹⁷O": {"I": "5/2", "γ/2π_MHz/T": -5.774, "Q_barn": -0.0256, "natural_abundance_percent": 0.038, "tests_on_radicals": {"with s-like spin": {"all_electron_a_in_HSE06_MHz": -275, "VASP's_error_percent": {"HSE06": 3, "r²SCAN": 15, "PBEsol": 6}}, "with pure p spin": {"all_electron_a_in_HSE06_MHz": -58.8, "VASP's_error_percent": {"HSE06": 5, "r²SCAN": 69, "PBEsol": 19}}, "VASP's_error_in_b_in_HSE06_percent": 2}}}, "about_the_shells": "No symmetry was imposed on the runs. The approximate point group has those of the crystal's operations that keep the nearby atoms within 0.07 Å (0.2 Å in a flexible network, if its bonds match), and the main spins and their couplings within 15%, in HSE06 or on a mesh if one was run. Spins and tensors are averaged over it, since the supercell and its k-point often have less symmetry than the defect. Where they split like nuclei by more than that, the group found is too low. A shell is the nuclei of one element that lie about as far from the defect's middle and whose principal values match within about 5% of the largest, by symmetry or by chance. Its values are their mean, and its place, neighbours and axis are those of one of them. Only the defect's own atoms, those with the most spin and the most strongly coupled are given, and none that lies nearly as close to the defect's image in the next cell. The values are for one frozen structure, whose spin can be gathered on fewer atoms than ESR finds. A real centre that hops or tunnels between like distortions shows their average, and one on another of the host's sites may differ.", "approximate_point_group": "C2h", "shells": [{"nucleus": "¹³⁹La", "count": 2, "role": "the one with the most spin in HSE06", "place_Å": "1.04 0.60 -1.50", "neighbours": "5 O at 2.40 to 2.90 Å", "spin_on_each_atom": {"HSE06": 0.548, "DD-PBE0": 0.54, "r²SCAN": 0.585, "PBEsol": 0.486}, "spin_in_its_sphere_in_HSE06": {"s": 0.009, "p": 0.019, "d": 0.182, "f": 0.012}, "isotropic_a_MHz": {"HSE06": 135, "DD-PBE0": 130, "r²SCAN": 196, "PBEsol": 117}, "axial_b_MHz": {"HSE06": 5.64, "DD-PBE0": 5.63, "r²SCAN": 6.66, "PBEsol": 4.84}, "principal_values_in_HSE06_MHz": [146, 131, 127], "axis_of_b_in_HSE06": "-0.44 -0.25 0.86"}, {"nucleus": "¹³⁹La", "count": 2, "place_Å": "0.98 0.58 4.49", "from_the_nearest_atom_with_the_most_spin_Å": 3.8, "neighbours": "7 O at 2.37 to 2.78 Å", "spin_on_each_atom": {"HSE06": -0.066, "DD-PBE0": -0.064, "r²SCAN": -0.086, "PBEsol": -0.037}, "spin_in_its_sphere_in_HSE06": {"s": -0.002, "p": -0.004, "d": -0.014, "f": -0.007}, "isotropic_a_MHz": {"HSE06": -30.7, "DD-PBE0": -29.5, "r²SCAN": -39.4, "PBEsol": -18.2}, "axial_b_MHz": {"HSE06": -2.72, "DD-PBE0": -2.68, "r²SCAN": -3.4, "PBEsol": -1.45}, "principal_values_in_HSE06_MHz": [-36.1, -28.0, -27.9], "axis_of_b_in_HSE06": "0.01 0.01 1.00"}, {"nucleus": "¹³⁹La", "count": 4, "place_Å": "2.94 -0.57 1.48", "from_the_nearest_atom_with_the_most_spin_Å": 3.72, "neighbours": "6 O at 2.37 to 2.84 Å", "spin_on_each_atom": {"HSE06": 0.159, "DD-PBE0": 0.16, "r²SCAN": 0.166, "PBEsol": 0.177}, "spin_in_its_sphere_in_HSE06": {"s": 0.002, "p": 0.007, "d": 0.046, "f": 0.011}, "isotropic_a_MHz": {"HSE06": 12.7, "DD-PBE0": 12.3, "r²SCAN": 31.6, "PBEsol": 20.6}, "axial_b_MHz": {"HSE06": -3.67, "DD-PBE0": -3.74, "r²SCAN": -3.61, "PBEsol": -2.99}, "principal_values_in_HSE06_MHz": [19.4, 13.2, 5.33]}, {"nucleus": "¹⁷O", "count": 4, "place_Å": "3.03 -0.63 -0.93", "from_the_nearest_atom_with_the_most_spin_Å": 2.4, "neighbours": "4 La at 2.31 to 2.42 Å", "spin_on_each_atom": {"HSE06": 0.136, "DD-PBE0": 0.136, "r²SCAN": 0.129, "PBEsol": 0.116}, "spin_in_its_sphere_in_HSE06": {"s": 0.001, "p": 0.022}, "isotropic_a_MHz": {"HSE06": -1.23, "DD-PBE0": -1.18, "r²SCAN": -2.39, "PBEsol": -0.24}, "core's_part_of_a_in_HSE06_MHz": 1.35, "axial_b_MHz": {"HSE06": 1.07, "DD-PBE0": 1.07, "r²SCAN": 1.1, "PBEsol": 0.81}, "principal_values_in_HSE06_MHz": [-3.27, -1.32, 0.91], "quadrupole_coupling_eQVzz/h_MHz": {"HSE06": 1.15, "DD-PBE0": 1.16, "r²SCAN": 1.09, "PBEsol": 1.04}, "η_in_HSE06": 0.68}, {"nucleus": "¹⁷O", "count": 2, "place_Å": "-4.98 -2.87 0.91", "from_the_nearest_atom_with_the_most_spin_Å": 4.59, "neighbours": "4 La at 2.35 to 2.45 Å", "spin_on_each_atom": {"HSE06": 0.041, "DD-PBE0": 0.041, "r²SCAN": 0.038, "PBEsol": 0.035}, "spin_in_its_sphere_in_HSE06": {"p": 0.011}, "isotropic_a_MHz": {"HSE06": -0.76, "DD-PBE0": -0.73, "r²SCAN": -1.1, "PBEsol": -0.22}, "core's_part_of_a_in_HSE06_MHz": 0.66, "axial_b_MHz": {"HSE06": -0.84, "DD-PBE0": -0.85, "r²SCAN": -0.87, "PBEsol": -0.66}, "principal_values_in_HSE06_MHz": [-2.44, 0.1, 0.07], "axis_of_b_in_HSE06": "0.82 0.48 -0.31", "quadrupole_coupling_eQVzz/h_MHz": {"HSE06": -0.66, "DD-PBE0": -0.66, "r²SCAN": -0.61, "PBEsol": -0.66}, "η_in_HSE06": 0.91}, {"nucleus": "¹⁷O", "count": 2, "place_Å": "3.01 1.74 -3.08", "from_the_nearest_atom_with_the_most_spin_Å": 2.77, "neighbours": "6 La at 2.66 to 2.77 Å", "spin_on_each_atom": {"HSE06": 0.025, "DD-PBE0": 0.024, "r²SCAN": 0.025, "PBEsol": 0.021}, "spin_in_its_sphere_in_HSE06": {"p": 0.002}, "isotropic_a_MHz": {"HSE06": -1.34, "DD-PBE0": -1.32, "r²SCAN": -2.27, "PBEsol": -1.11}, "core's_part_of_a_in_HSE06_MHz": 0.11, "axial_b_MHz": {"HSE06": -0.29, "DD-PBE0": -0.29, "r²SCAN": -0.43, "PBEsol": -0.3}, "principal_values_in_HSE06_MHz": [-1.92, -1.09, -1.01], "axis_of_b_in_HSE06": "0.82 0.47 -0.31", "quadrupole_coupling_eQVzz/h_MHz": {"HSE06": 0.62, "DD-PBE0": 0.61, "r²SCAN": 0.53, "PBEsol": 0.48}, "η_in_HSE06": 0.03}, {"nucleus": "¹⁷O", "count": 4, "place_Å": "-2.94 -4.03 -0.91", "from_the_nearest_atom_with_the_most_spin_Å": 4.6, "neighbours": "4 La at 2.33 to 2.44 Å", "spin_on_each_atom": {"HSE06": 0.043, "DD-PBE0": 0.043, "r²SCAN": 0.039, "PBEsol": 0.035}, "spin_in_its_sphere_in_HSE06": {"p": 0.005}, "isotropic_a_MHz": {"HSE06": -0.41, "DD-PBE0": -0.41, "r²SCAN": -0.72, "PBEsol": -0.15}, "core's_part_of_a_in_HSE06_MHz": 0.33, "axial_b_MHz": {"HSE06": -0.64, "DD-PBE0": -0.64, "r²SCAN": -0.7, "PBEsol": -0.44}, "principal_values_in_HSE06_MHz": [-1.69, 0.37, 0.07], "axis_of_b_in_HSE06": "-0.07 0.88 0.47", "quadrupole_coupling_eQVzz/h_MHz": {"HSE06": 0.7, "DD-PBE0": 0.7, "r²SCAN": 0.69, "PBEsol": 0.63}, "η_in_HSE06": 0.91}, {"nucleus": "¹⁷O", "count": 4, "place_Å": "3.00 -2.86 0.90", "from_the_nearest_atom_with_the_most_spin_Å": 4.65, "neighbours": "4 La at 2.34 to 2.44 Å", "spin_on_each_atom": {"HSE06": 0.031, "DD-PBE0": 0.032, "r²SCAN": 0.029, "PBEsol": 0.031}, "spin_in_its_sphere_in_HSE06": {"p": 0.004}, "isotropic_a_MHz": {"HSE06": -0.52, "DD-PBE0": -0.51, "r²SCAN": -0.71, "PBEsol": -0.17}, "core's_part_of_a_in_HSE06_MHz": 0.27, "axial_b_MHz": {"HSE06": -0.46, "DD-PBE0": -0.47, "r²SCAN": -0.55, "PBEsol": -0.42}, "principal_values_in_HSE06_MHz": [-1.44, -0.3, 0.18], "axis_of_b_in_HSE06": "0.76 -0.46 0.46", "quadrupole_coupling_eQVzz/h_MHz": {"HSE06": -0.55, "DD-PBE0": -0.55, "r²SCAN": -0.52, "PBEsol": -0.58}, "η_in_HSE06": 1.0}], "agreement_between_methods": {"about": "Each is against HSE06. The overlap is 1 − Σ|s − s′|/Σ(|s| + |s′|) over all atoms, and is 1 where their spins are the same. The counts and the mean are over the shells above that have a principal value of 5 MHz or more in HSE06, and the mean is of the changes' sizes, in the principal value whose axis lies nearest to that of HSE06's largest. DD-PBE0 has nearly HSE06's share of exact exchange in this host, so their agreement is little test.", "DD-PBE0": {"overlap_of_the_atoms'_spins": 0.99, "shells_with_the_same_sign_of_a": "3 of 3", "same_strongest_shell": true, "mean_change_in_the_largest_principal_value_percent": 3}, "r²SCAN": {"overlap_of_the_atoms'_spins": 0.96, "shells_with_the_same_sign_of_a": "3 of 3", "same_strongest_shell": true, "mean_change_in_the_largest_principal_value_percent": 57}, "PBEsol": {"overlap_of_the_atoms'_spins": 0.92, "shells_with_the_same_sign_of_a": "3 of 3", "same_strongest_shell": true, "mean_change_in_the_largest_principal_value_percent": 31}}, "host_crystal": {"space_group": "P-3m1", "primitive_cell_Å": ["3.9352 0.0000 0.0000", "-1.9676 3.4080 0.0000", "0.0000 0.0000 6.1270"], "supercell_matrix": [[2, 4, 0], [2, -2, 0], [-1, -2, -2]], "nearest_image_Å": 13.6}, "run_times": ["a rough start in PBEsol or PBEsol+U, an HSE06 relaxation, and the couplings in HSE06 and then in the three other methods, in VASP (118 atoms): 11,343 s on 16 vCPUs (AMD EPYC).", "a rough start in PBEsol or PBEsol+U and an HSE06 relaxation of the other state, in VASP (118 atoms): 11,717 s on 16 vCPUs (Intel Xeon)."]}